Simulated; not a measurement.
{"formula": "PbSO4", "space_group": "Pnma", "property": "orbital make-up of the electronic states", "method": {"name": "r²SCAN, with Löwdin's projections of the states", "program": "our DFT code", "known_error": "In our tests on 61 crystals, our DFT code and VASP agreed within 0.05 eV on a centre and 1 point on a share nine times in ten, but another choice of orbitals often changes a share by 10 to 60% of itself, and typically moves a centre by 0.1 eV, or by 0.3 for an early metal's d and 0.7 for a metal's p."}, "notes": ["Our DFT code projects the states on free atoms' orbitals, made orthogonal by Löwdin's method, and our own script averages over energy, so counts and shares are approximate.", "A shell's centre is the mean energy of the middle 80% of its filled states, over all its element's atoms, and its marks are the means around their 10% and 90% points. Its count includes its share of the bonds, so a formally empty shell has one too.", "What a shell has below the lowest energy that is counted, as in the 2s bands of N, O and F, is left out, so its count can be short.", "Energies are from the valence-band top, and states are counted down to −12 eV, or −17 for Pb 6s. A shell may have gaps between its marks, so its centre is a mean and needn't be a level. Weight in a distant band can pull a mark far out, and the centre too.", "The shares of the highest filled and the lowest empty state are means over any states that are degenerate with them. Those within 0.3 eV can differ, since a flatter band nearby can outweigh that state.", "The rest of the states lies in shells that aren't named, such as most elements' outer s, or in no orbital, as between the atoms.", "These states are calculated without spin–orbit coupling, which would split Pb 6p.", "The remaining notes are on the crystal's structure and ground state.", "The gap in r²SCAN is typically 20 to 30% too narrow, by our tests.", "With spin–orbit coupling a gap in r²SCAN is usually too narrow, so it needn't be nearer the real one than the gap without."], "structure": {"cell": {"a": 8.456, "b": 5.417, "c": 6.983}, "sites": [["Pb", "4c", 0.1914, 0.25, 0.1696], ["S", "4c", 0.065, 0.25, 0.6822], ["O", "4c", 0.1957, 0.25, 0.5408], ["O", "4c", 0.4087, 0.25, 0.9081], ["O", "8d", 0.0815, 0.0264, 0.806]], "relaxed_in": "r²SCAN", "starting_structure": "a measured one from the Crystallography Open Database"}, "values": {"filled_shells": {"Pb 6s": {"electrons_per_atom": 2.0, "centre_eV": -4.92, "lower_mark_eV": -7.9, "upper_mark_eV": -1.2}, "Pb 6p": {"electrons_per_atom": 0.8, "centre_eV": -4.29, "lower_mark_eV": -8.4, "upper_mark_eV": -1.7}, "S 3p": {"electrons_per_atom": 1.2, "centre_eV": -6.15, "lower_mark_eV": -7.0, "upper_mark_eV": -4.3}, "O 2p": {"electrons_per_atom": 4.9, "centre_eV": -2.95, "lower_mark_eV": -6.9, "upper_mark_eV": -0.6}}, "shares_within_0.3_eV_of_the_valence_band_top_percent": {"O 2p": 87, "Pb 6s": 10, "Pb 6p": 1, "the rest": 1}, "shares_within_0.3_eV_of_the_conduction_band_bottom_percent": {"Pb 6p": 79, "O 2p": 4, "S 3p": 2, "the rest": 15}, "shares_of_the_highest_filled_state_percent": {"O 2p": 83, "Pb 6s": 15, "Pb 6p": 1, "the rest": 1}, "shares_of_the_lowest_empty_state_percent": {"Pb 6p": 79, "S 3p": 2, "O 2p": 2, "the rest": 17}}, "ground_state": {"method": "r²SCAN", "program": "our DFT code", "energy_above_hull_meV_per_atom": 0, "magnetic_order": "none"}, "run_times": {"this_property": ["Our DFT code, r²SCAN single point with density of states (24 atoms, 60 k-points, 560-point k-mesh for the density of states): 25 s on 16 vCPUs (AMD EPYC)."]}}